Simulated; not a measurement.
{"formula": "Zr3N2", "space_group": "R-3m", "property": "plasma frequency and Fermi velocity", "method": {"name": "r²SCAN", "program": "The DFT code and BoltzTraP2 26.3.1", "known_error": "In our tests on 28 metals, its plasma frequencies missed the measured ones by 13% in the median and were mostly too high, most of all in the magnets Fe and FeSn, at 1.7 and 2.6 times the measured."}, "notes": ["BoltzTraP2 interpolated the bands from 2317 irreducible k-points. The sums over the Fermi surface are at 300 K, without spin–orbit coupling. The plasma frequency is Drude's, unscreened. All electrons are taken to have one mean free path λ, which isn't calculated. Correlations that make electrons heavier are left out."], "structure": {"cell": {"a": 3.266, "c": 23.648}, "sites": [["Zr", "3a", 0, 0, 0], ["Zr", "6c", 0, 0, 0.2222], ["N", "6c", 0, 0, 0.3885]], "relaxed_in": "r²SCAN", "starting_structure": "a calculated one from the Alexandria database"}, "values": {"plasma_frequency_eV": 2.82, "rms_fermi_velocity_1e5_m_per_s": 3.4, "resistivity_times_mean_free_path_1e-16_ohm_m2": 23.2, "lowest_plasma_frequency_eV": 2.51, "highest_plasma_frequency_eV": 3.35, "resistivity_times_mean_free_path_along_best_axis_1e-16_ohm_m2": 18.7, "resistivity_times_mean_free_path_along_worst_axis_1e-16_ohm_m2": 26.4}, "ground_state": {"method": "r²SCAN", "program": "dft", "energy_above_hull_meV_per_atom": 14, "magnetic_order": "none"}, "notes_on_the_results": {"notes": ["The plasma frequency is 2.51 eV in the ab plane and 3.35 along c, with a root mean square of 2.82. On their own k-mesh, these sums have 0.38 states per eV and atom at the Fermi level.", "The resistivity times λ is 26.4 × 10⁻¹⁶ Ω m² in the ab plane and 18.7 along c, with a harmonic mean of 23.2."]}, "run_times": {"this_property": ["r²SCAN single point with band energies, 5 runs (5 atoms, 722 k-points): from 9 s (bands at 112 k-points) to 15 s (bands at 320 k-points) on 4 vCPUs (AMD EPYC), summing to 61 s.", "r²SCAN single point with band energies, 2 runs (5 atoms, 722 k-points): 6 s (bands at 776 k-points) and 18 s (bands at 2,317 k-points) on 16 vCPUs (AMD EPYC).", "BoltzTraP2, band interpolation and Boltzmann transport, 4 runs (5 atoms, 3 bands): from 6 s (112 irreducible k-points) to 38 s (2,317 irreducible k-points) on 4 vCPUs (AMD EPYC), summing to 59 s.", "Together these used 14 vCPU-minutes."]}}